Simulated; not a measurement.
{"series": "GaS on one layer, parallel, on a common lattice", "what_changes": "the lower layer", "about": "These values are gathered from the members' own records, and the series may have further members that aren't given here. A pair of members is compared in the methods that have both. The methods disagree on it if two put it in opposite orders, each by more than any stated margin, and it's otherwise too close to tell if one is within that margin. Signs are counted likewise. A percentage is null where the mean size is within the margin. Agreement between methods doesn't show that they're right.", "quantities": [{"quantity": "the size of the change in the potential's step between the two hollow stackings, in mV", "methods_and_checks": ["Plane-wave PAW DFT in VASP, for free-standing layers with static nuclei, each in its method's own structure. Any values in HSE06 or the RPA are instead single points on the r²SCAN+rVV10 structures. Each layer's type of structure is assumed, and it may never have been made in that form. r²SCAN+rVV10's steps are 10% off measured ones in bilayers and 20% in thicker stacks, for BN and dichalcogenides. It puts MoS₂'s above those of WS₂, MoSe₂ and WSe₂, where the one study of all four puts it lowest. Barriers, binding energies and gaps weren't checked against measurements, and the one wall's width that was is 51% too large. "], "members": [{"member": "GaS", "r²SCAN+rVV10": 20.5, "LDA": 46.7, "HSE06-D3(BJ)": 14.0}, {"member": "H-MoTe₂", "r²SCAN+rVV10": 52.3, "LDA": 80.4, "HSE06-D3(BJ)": 46.3}], "agreement": {"margin": 1.0, "all methods": {"on_each_member's_sign": {"agree": 2, "disagree": 0}, "on_each_pair's_order": {"agree": 1, "disagree": 0}}, "LDA against r²SCAN+rVV10": {"on_each_member's_sign": {"agree": 2, "disagree": 0}, "on_each_pair's_order": {"agree": 1, "disagree": 0}, "mean_difference": 27.2, "mean_absolute_difference_as_percent_of_the_mean_size": 74.6, "mean_absolute_difference_in_changes_between_members_as_percent_of_their_mean_size": 6.0}, "HSE06-D3(BJ) against r²SCAN+rVV10": {"on_each_member's_sign": {"agree": 2, "disagree": 0}, "on_each_pair's_order": {"agree": 1, "disagree": 0}, "mean_difference": -6.25, "mean_absolute_difference_as_percent_of_the_mean_size": 17.2, "mean_absolute_difference_in_changes_between_members_as_percent_of_their_mean_size": 1.6}}}, {"quantity": "the barrier to sliding out of the lower hollow, in meV per cell"}, {"quantity": "the binding energy, in meV/Å²"}, {"quantity": "the spacing in the lower hollow, in Å", "methods_and_checks": ["Plane-wave PAW DFT in VASP, for free-standing layers with static nuclei, each in its method's own structure. Any values in HSE06 or the RPA are instead single points on the r²SCAN+rVV10 structures. Each layer's type of structure is assumed, and it may never have been made in that form. r²SCAN+rVV10's steps are 10% off measured ones in bilayers and 20% in thicker stacks, for BN and dichalcogenides. It puts MoS₂'s above those of WS₂, MoSe₂ and WSe₂, where the one study of all four puts it lowest. Barriers, binding energies and gaps weren't checked against measurements, and the one wall's width that was is 51% too large. "], "members": [{"member": "GaS", "r²SCAN+rVV10": 3.184, "LDA": 3.01}, {"member": "H-MoTe₂", "r²SCAN+rVV10": 3.374, "LDA": 3.146}], "agreement": {"margin": 0.005, "all methods": {"on_each_member's_sign": {"agree": 2, "disagree": 0}, "on_each_pair's_order": {"agree": 1, "disagree": 0}}, "LDA against r²SCAN+rVV10": {"on_each_member's_sign": {"agree": 2, "disagree": 0}, "on_each_pair's_order": {"agree": 1, "disagree": 0}, "mean_difference": -0.201, "mean_absolute_difference_as_percent_of_the_mean_size": 6.1, "mean_absolute_difference_in_changes_between_members_as_percent_of_their_mean_size": 28.4}}}, {"quantity": "the gap in the hollow that is lower in r²SCAN+rVV10, in eV", "methods_and_checks": ["Plane-wave PAW DFT in VASP, for free-standing layers with static nuclei, each in its method's own structure. Any values in HSE06 or the RPA are instead single points on the r²SCAN+rVV10 structures. Each layer's type of structure is assumed, and it may never have been made in that form. r²SCAN+rVV10's steps are 10% off measured ones in bilayers and 20% in thicker stacks, for BN and dichalcogenides. It puts MoS₂'s above those of WS₂, MoSe₂ and WSe₂, where the one study of all four puts it lowest. Barriers, binding energies and gaps weren't checked against measurements, and the one wall's width that was is 51% too large. "], "members": [{"member": "GaS", "r²SCAN+rVV10": 2.38, "LDA": 1.958, "HSE06": 2.857}, {"member": "H-MoTe₂", "r²SCAN+rVV10": 1.142, "LDA": 1.177, "HSE06": 1.465}], "agreement": {"margin": 0.02, "all methods": {"on_each_member's_sign": {"agree": 2, "disagree": 0}, "on_each_pair's_order": {"agree": 1, "disagree": 0}}, "LDA against r²SCAN+rVV10": {"on_each_member's_sign": {"agree": 2, "disagree": 0}, "on_each_pair's_order": {"agree": 1, "disagree": 0}, "mean_difference": -0.193, "mean_absolute_difference_as_percent_of_the_mean_size": 13.0, "mean_absolute_difference_in_changes_between_members_as_percent_of_their_mean_size": 36.9}, "HSE06 against r²SCAN+rVV10": {"on_each_member's_sign": {"agree": 2, "disagree": 0}, "on_each_pair's_order": {"agree": 1, "disagree": 0}, "mean_difference": 0.4, "mean_absolute_difference_as_percent_of_the_mean_size": 22.7, "mean_absolute_difference_in_changes_between_members_as_percent_of_their_mean_size": 12.4}}}]}